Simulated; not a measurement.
{"formula": "SrTiV2O8", "space_group": "C2/m", "property": "Bader charges", "method": {"name": "r²SCAN, with Bader's analysis of the density", "program": "our DFT code", "known_error": "In our tests on over 100 crystals, our DFT code's and VASP's mean charges of an element differed by 0.01 e in the median, and by about 0.3 e at most, in perchlorates, where our DFT code's match a calculation with all the electrons."}, "notes": ["Sites are numbered by element in the order of the structure's list, and are given only where an element's atoms differ by 0.05 e or more.", "A Bader charge is not an oxidation state: in a salt it's usually smaller, and in an alloy it also counts how the atoms share the space.", "Our own script averages the atoms' charges, and gives any maximum of the density on a bond between two like atoms of a non-metal or metalloid to those atoms.", "The remaining notes are on the crystal's structure and ground state.", "In our tests on thirteen oxides of pentavalent V, the gap in r²SCAN was from 13% narrower than the measured one to 30% wider, and more often wider."], "caution": "The crystal's structure or ground state is in some doubt; see the notes after the results.", "structure": {"cell": {"a": 8.569, "b": 5.608, "c": 7.175, "beta": 91.98}, "sites": [["Sr", "2a", 0, 0, 0], ["Ti", "2c", 0, 0, 0.5], ["V", "4i", 0.367, 0, 0.7182], ["O", "4i", 0.2213, 0, 0.5523], ["O", "4i", 0.2962, 0, 0.9287], ["O", "8j", 0.022, 0.2403, 0.3037]], "relaxed_in": "r²SCAN", "starting_structure": "a calculated one, made by putting other elements into a structure from the Materials Project or the Crystallography Open Database and relaxing it with the learned potential PET-OMat"}, "values": {"mean_charges_e": {"Sr": 1.71, "Ti": 2.41, "V": 2.27, "O": -1.08}, "charges_of_unlike_sites_e": {"O1": -1.03, "O2": -1.01, "O3": -1.15}, "mean_basin_volumes_Å3": {"Sr": 17.9, "Ti": 6.8, "V": 7.6, "O": 16.4}}, "ground_state": {"method": "r²SCAN", "program": "our DFT code", "energy_above_hull_meV_per_atom": 5, "magnetic_order": "none"}, "notes_on_the_results": {"notes": ["The remaining notes are on the crystal's structure and ground state.", "The crystal lies 5 meV per atom above another structure of this formula, one built by analogy with a form of SrTiP₂O₈, in space group C2/c."]}, "run_times": {"this_property": ["Our DFT code, r²SCAN single point with Bader charges (12 atoms, 240 k-points): 24 s on 4 vCPUs (AMD EPYC)."]}}